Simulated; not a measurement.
{"formula": "MnFeAs4", "space_group": "P2/m", "property": "Bader charges", "method": {"name": "r²SCAN, with Bader's analysis of the density", "program": "our DFT code", "known_error": "In our tests on over 100 crystals, our DFT code's and VASP's mean charges of an element differed by 0.01 e in the median, and by about 0.3 e at most, in perchlorates, where our DFT code's match a calculation with all the electrons."}, "notes": ["Sites are numbered by element in the order of the structure's list, and are given only where an element's atoms differ by 0.05 e or more.", "A Bader charge is not an oxidation state: in a salt it's usually smaller, and in an alloy it also counts how the atoms share the space.", "Our own script averages the atoms' charges, and gives any maximum of the density on a bond between two like atoms of a non-metal or metalloid to those atoms.", "Electrons between the atoms, as in an electride, count as an atom's unless the density has a maximum there.", "The remaining notes are on the crystal's structure and ground state.", "r²SCAN puts the magnetic metals Cr, Fe and Co too low in energy beside many of their compounds, so one that has been made can seem unstable, most of all where that element is among its competing phases.", "A non-collinear magnetic order, of which none was calculated, may be lower.", "r²SCAN can give a metal moments that are too large, or that the real one lacks, and can choose the wrong order."], "caution": "The crystal's structure or ground state is in some doubt; see the notes after the results.", "structure": {"cell": {"a": 5.225, "b": 3.129, "c": 6.093, "beta": 90.11}, "sites": [["Mn", "1a", 0, 0, 0], ["Fe", "1h", 0.5, 0.5, 0.5], ["As", "2m", 0.1888, 0, 0.622], ["As", "2n", 0.3296, 0.5, 0.1398]], "relaxed_in": "r²SCAN", "starting_structure": "a calculated one from the Open Quantum Materials Database"}, "values": {"mean_charges_e": {"Mn": 0.79, "Fe": 0.38, "As": -0.29}, "charges_of_unlike_sites_e": {"As1": -0.27, "As2": -0.32}, "mean_basin_volumes_Å3": {"Mn": 11.1, "Fe": 10.9, "As": 19.4}}, "ground_state": {"method": "r²SCAN", "program": "our DFT code", "energy_above_hull_meV_per_atom": 12, "magnetic_order": "antiferromagnetic"}, "notes_on_the_results": {"notes": ["The remaining notes are on the crystal's structure and ground state.", "In its magnetic order, a distortion shifts atoms by up to 0.05 Å, which is averaged out in the structure that is given."]}, "run_times": {"this_property": ["Our DFT code, r²SCAN single point with Bader charges (24 atoms, 256 k-points, spin-polarised): 3.5 min on 16 vCPUs (AMD EPYC)."]}}